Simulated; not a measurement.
{"property": "core-level binding energies and their shifts (XPS)", "surface": "α-cristobalite SiO₂(101) with 4.9 single silanols per nm²", "species": "What this step leaves on the surface.", "step": "Co-reactant's ligand exchange, on α-cristobalite SiO₂(101) with 4.9 single silanols per nm²: first ZrCp(NMe₂)₃ binds at O–H and loses NMe₂ as HNMe₂; and in this step H₂O replaces the grafted group's NMe₂ with OH, releasing HNMe₂", "equation": "O–Zr(C₅H₅)(NMe₂)₂* + H₂O → O–Zr(C₅H₅)(NMe₂)(OH)* + HNMe₂", "notation": "A star marks what is bound to the surface. The atoms before a grafted atom count the surface's hydrogens that its ligands have taken, and it may be bonded to more. Cp is cyclopentadienyl and NMe₂ is dimethylamido.", "molecules": ["ZrCp(NMe₂)₃, (cyclopentadienyl)tris(dimethylamido)zirconium", "H₂O, water", "HNMe₂, dimethylamine"], "structure_from": "r²SCAN+rVV10 in our DFT code relaxed it, after a search with a learned potential. In that functional the step's energy is -0.61 eV, where a negative one is downhill. That doesn't show that the step occurs, and the product may have lower forms.", "series": ["Core levels after a step on several surfaces: first ZrCp(NMe₂)₃ binds at X–H and loses NMe₂ as HNMe₂; and in this step H₂O replaces the grafted group's NMe₂ with OH, releasing HNMe₂, changing the surface", "Core levels after a step on α-cristobalite SiO₂(101) with 4.9 single silanols per nm²: first M(C₅H₅)(NMe₂)₃ binds at O–H and loses NMe₂ as HNMe₂; and in this step H₂O replaces the grafted group's NMe₂ with OH, releasing HNMe₂, changing the central atom M", "Core levels after a step on α-cristobalite SiO₂(101) with 4.9 single silanols per nm²: first a precursor of Zr binds at O–H and loses NMe₂ as HNMe₂; and in this step H₂O replaces the grafted group's NMe₂ with OH, releasing HNMe₂, changing the rest of the precursor", "Core levels after a step on α-cristobalite SiO₂(101) with 4.9 single silanols per nm²: first ZrCp(NMe₂)₃ binds at O–H and loses NMe₂ as HNMe₂; and in this step H₂O replaces the grafted group's L with OH, releasing HL, changing which ligand L reacts", "Core levels after a step on α-cristobalite SiO₂(101) with 4.9 single silanols per nm²: first ZrCp(NMe₂)₃ binds at O–H and loses NMe₂ as HNMe₂; and in this step HY replaces the grafted group's NMe₂ with Y, releasing HNMe₂, changing the molecule HY", "Core levels after a step on α-cristobalite SiO₂(101) with 4.9 single silanols per nm²: H₂O replaces one NMe₂ of grafted ZrCp(NMe₂)₃ after another, changing the number of ligands already replaced"], "slab": "The slab was cut from the bulk crystal, with two sheets of tetrahedra. Its lowest layers are held at the bulk's places, and their cut bonds are capped with H. Its top was annealed with the learned potential PET-MAD-S 1.6, and r²SCAN+rVV10 then chose among several forms. Here its cell has 65 O, 32 Si, 27 H, Zr, 7 C and N in all, on 1.63 nm², which makes 0.61 of the added species per nm².", "definition": "A binding energy is the energy that takes one electron out of that atom's core shell, with the other electrons relaxed and the nuclei held, as in the main line of an X-ray photoelectron spectrum (XPS). It counts from the clean face's vacuum level, with the substrate's own lines held where they are on the clean face, as spectra are aligned in practice. A measured spectrum counts from the sample's Fermi level, and so lies several eV lower, so it's the distances between the lines here, the substrate's included, that compare with one. A shift is this line less the other, so that a positive one is a higher binding energy. Its initial-state part is the change in the depth of the shell's Kohn–Sham level without a hole, and its final-state part is the rest, which is negative where the hole is better screened. Satellites, multiplets and vibrations are left out.", "method": "Plane-wave PAW DFT in VASP 6.6.1, in r²SCAN, HSE06 and PBEsol, all on that one structure, with a cutoff of 450 eV, real-space projectors, Gaussian smearing of 0.05 eV, the Γ point, and the Coulomb kernel cut off across the vacuum. The PAW files are O, Si_GW, H, Zr_sv, C and N_GW. Each energy is the difference of two self-consistent total energies, with and without the hole (ΔSCF). The hole is spherical and has no spin, and the rest of the core is frozen. The runs have no spin. The electron leaves the slab. Our own classical correction turns the thin slab, with a hole in every cell, into a thick solid with one hole. It treats the hole as a charge in a layered dielectric (after Komsa and Pasquarello, Phys. Rev. Lett. 110, 095505, 2013), whose permittivity is the slab's own answer to a field in r²SCAN. With a hole the bands' fillings are held, with few or no empty bands, so VASP's warnings of too few bands and of their order are expected. The energy is minimised until a step gains under 3 meV, or for at most 16 steps (twice, if those still gain over 30), in PBEsol from the ground state's orbitals, and then in each other functional from the last one's. That aims at the state which grows out of the ground state, though where the hole pulls an empty level down, electrons can drift into it. Charges are Bader's, from critic2, and count the hole's own. They're only a rough guide to a shift, since a hole makes its atom's basin swell, and the border between two atoms of one element moves easily. So a species' gain of Bader electrons overstates what the hole draws from the slab, most of all where its atom is bonded to the surface. A bond here is a distance within about 0.4 Å of the sum of two covalent radii.", "scale": "The calculation gives only differences, so each functional is made to match one measured line of each element, which no shift depends on: Zr 3d5/2 at 178.8 eV from the Fermi level in zirconium (as given by the X-Ray Data Booklet), with HSE06 made to match r²SCAN on ZrCl4 gas instead; O 1s at 539.9 eV in H2O gas (as given by Ozaki et al., 2016); N 1s at 405.52 eV in NH3 gas (as given by Jana and Herbert, 2023); C 1s at 290.84 eV in CH4 gas (as given by Wang and Chong, 2025); Si 2p3/2 at 107.1 eV in SiH4 gas (our estimate from the 107.3 eV that Ozaki et al., 2016 give for Si 2p, which we take for the doublet's centre). ", "known_errors": "Our lab check was on OH, water and small molecules on oxides, half of them on TiO₂. r²SCAN missed 14 measured shifts between two lines of one element in one sample by 0.30 eV on average, or 11% of their mean size (HSE06 by 0.31 eV and PBEsol by 0.29 eV), and by 1.1 at most, and had the right sign in 14 of the 14 of 0.2 eV or more. It missed 4 distances between lines of unlike elements by 0.34 eV on average, or 0.16% (HSE06 by 0.26 eV and PBEsol by 0.53 eV), and by 0.5 at most. That met our own marks. It had no case like this one, with such a species on this sort of substrate, so these values' errors may be larger. A transition metal's own line in a compound is less sure: r²SCAN missed 6 measured shifts of Ti, Cr, Fe and Co between gases by 0.45 eV on average, or 18% (HSE06 by 0.30 eV). The scale of Zr is set in a metallic crystal, and carries over to other materials less well. On such scales r²SCAN's binding energies of gases were off from measurements by -0.1 to +0.1 eV for Sn, -1.2 to -0.3 eV for Ti, -1.1 to -0.3 eV for Cr, +0.3 to +0.4 eV for Fe and +0.2 to +0.9 eV for Co (at most 0.3%), and no other element was tested. A distance between such a line and another element's has that error too, and shifts between like compounds should be surer. On the molecules by which we chose the PAW files, r²SCAN's shifts differed on average from those of all-electron PySCF, whose whole core relaxes, by 0.05 eV for Zr (2%; 4 molecules; 0.05 eV in the final-state part alone), 0.03 eV for O (2%; 8 molecules; 0.05 eV in the final-state part alone), 0.04 eV for N (1%; 8 molecules; 0.02 eV in the final-state part alone), 0.05 eV for C (1%; 10 molecules; 0.03 eV in the final-state part alone) and 0.18 eV for Si (7%; 6 molecules; 0.11 eV in the final-state part alone). In tests on a few insulators and semiconductors, a line moved by 0.03 eV on average and 0.16 at most with the holes twice as far apart, at the same coverage (21 holes, in PBEsol); by 0.03 eV on average and 0.10 at most with a thicker slab (9 holes, in PBEsol); by 0.01 eV on average and 0.08 at most with a finer k-mesh (15 holes, in PBEsol); by 0.03 eV on average and 0.13 at most with a cutoff of 600 eV and exact projectors (9 holes, in r²SCAN). Between our thin slabs of one compound, the distance of the substrate's own lines from each other varies by up to about 0.4 eV (0.7 in SrTiO₃). No shift of a surface species from a free molecule was checked against measurements, and such a one also has the error of the face's vacuum level. The lines are for this coverage, and include the field of the species in the other cells. In three PBEsol tests outside metals, a quarter of the coverage moved a line by 0.14 to 0.37 eV, or 14 to 27% of the species' change to the vacuum level. A line also depends on its structure: bonds 0.02 Å shorter moved one molecule's Hf 4f by 0.22 eV.", "substrate": {"about": "Its own lines are of a hole on one atom near the clean slab's middle, which is only 4 Å under its outermost atoms, moved by their initial-state shifts to the mean of that element's atoms there.", "binding_energy_eV": {"Si 2p3/2": {"r²SCAN": 108.64, "HSE06": 108.69, "PBEsol": 108.4}, "O 1s": {"r²SCAN": 537.97, "HSE06": 537.95, "PBEsol": 537.94}}, "electronic_permittivity_in_the_slab's_middle_in_r²SCAN": 2.2, "change_of_the_vacuum_level_from_the_clean_face's_in_r²SCAN_eV": -0.56}, "lines": [{"line": "Zr 3d5/2", "atom": "Zr1", "which_is": "Zr in C7H12NOZr, bonded to O, N and 5 C, and to O of the surface", "atoms_like_it_with_itself": 1, "bond_lengths_ang": {"O": [1.97], "N": [2.05], "C": [2.53, 2.53, 2.54, 2.54, 2.55], "surface O": [2.0]}, "height_over_the_clean_face's_outermost_heavy_atom_ang": 1.4, "binding_energy_eV": {"r²SCAN": 186.86, "HSE06": 186.81, "PBEsol": 186.57}, "shifts": [{"from": "free ZrCp(NMe2)3's Zr bonded to 3 N and 5 C", "eV": {"r²SCAN": 1.4, "HSE06": 1.41, "PBEsol": 1.38}, "initial-state_part_in_r²SCAN_eV": 1.63, "final-state_part_in_r²SCAN_eV": -0.23}], "in_r²SCAN": {"bader_charge_without_and_with_the_hole_e": [2.42, 2.35], "species'_gain_of_bader_electrons_with_the_hole": 0.21, "correction_for_the_hole's_images_already_included_eV": 2.24}}, {"line": "O 1s", "atom": "O2", "which_is": "O in C7H12NOZr, bonded to H and Zr", "atoms_like_it_with_itself": 1, "bond_lengths_ang": {"H": [0.97], "Zr": [1.97]}, "hydrogen_bonds": ["accepted from O, 1.70 Å from the H", "donated to O, 2.00 Å from the H"], "height_over_the_clean_face's_outermost_heavy_atom_ang": 1.2, "binding_energy_eV": {"r²SCAN": 537.12, "HSE06": 537.08, "PBEsol": 537.16}, "shifts": [{"from": "the substrate's own line", "eV": {"r²SCAN": -0.85, "HSE06": -0.87, "PBEsol": -0.78}, "initial-state_part_in_r²SCAN_eV": -0.36, "final-state_part_in_r²SCAN_eV": -0.49}, {"from": "free H2O's O bonded to 2 H", "eV": {"r²SCAN": -2.78, "HSE06": -2.82, "PBEsol": -2.74}, "initial-state_part_in_r²SCAN_eV": 0.23, "final-state_part_in_r²SCAN_eV": -3.01}], "in_r²SCAN": {"bader_charge_without_and_with_the_hole_e": [-1.3, null], "species'_gain_of_bader_electrons_with_the_hole": 0.14, "correction_for_the_hole's_images_already_included_eV": 2.19}}, {"line": "N 1s", "atom": "N3", "which_is": "N in C7H12NOZr, bonded to 2 C and Zr", "atoms_like_it_with_itself": 1, "bond_lengths_ang": {"C": [1.45, 1.46], "Zr": [2.05]}, "height_over_the_clean_face's_outermost_heavy_atom_ang": 2.4, "binding_energy_eV": {"r²SCAN": 403.44, "HSE06": 403.47, "PBEsol": 403.62}, "shifts": [{"from": "free ZrCp(NMe2)3's N bonded to 2 C and Zr (the mean of 3 such atoms, at 402.79 eV in r²SCAN, which lie from 402.59 to 402.92)", "eV": {"r²SCAN": 0.65, "HSE06": 0.66, "PBEsol": 0.63}, "initial-state_part_in_r²SCAN_eV": 1.14, "final-state_part_in_r²SCAN_eV": -0.49}], "in_r²SCAN": {"bader_charge_without_and_with_the_hole_e": [-1.32, -1.22], "species'_gain_of_bader_electrons_with_the_hole": 0.12, "correction_for_the_hole's_images_already_included_eV": 2.28}}, {"line": "C 1s", "atom": "C4", "which_is": "C in C7H12NOZr, bonded to H, 2 C and Zr", "atoms_like_it_with_itself": 5, "bond_lengths_ang": {"H": [1.08], "C": [1.41, 1.42], "Zr": [2.53]}, "height_over_the_clean_face's_outermost_heavy_atom_ang": 1.9, "binding_energy_eV": {"r²SCAN": 290.21, "HSE06": 290.33, "PBEsol": 290.25}, "shifts": [{"from": "free ZrCp(NMe2)3's C bonded to H, 2 C and Zr", "eV": {"r²SCAN": 0.38, "HSE06": 0.38, "PBEsol": 0.35}, "initial-state_part_in_r²SCAN_eV": 0.86, "final-state_part_in_r²SCAN_eV": -0.48}], "in_r²SCAN": {"bader_charge_without_and_with_the_hole_e": [-0.16, -1.27], "species'_gain_of_bader_electrons_with_the_hole": 0.09, "range_of_the_like_atoms'_initial-state_shifts_from_this_one_eV": [-0.03, 0.08], "correction_for_the_hole's_images_already_included_eV": 2.26}}, {"line": "C 1s", "atom": "C5", "which_is": "C in C7H12NOZr, bonded to 3 H and N", "atoms_like_it_with_itself": 2, "bond_lengths_ang": {"H": [1.09, 1.1, 1.1], "N": [1.46]}, "height_over_the_clean_face's_outermost_heavy_atom_ang": 2.7, "binding_energy_eV": {"r²SCAN": 291.07, "HSE06": 291.09, "PBEsol": 291.04}, "shifts": [{"from": "free ZrCp(NMe2)3's C bonded to 3 H and N", "eV": {"r²SCAN": 0.26, "HSE06": 0.28, "PBEsol": 0.24}, "initial-state_part_in_r²SCAN_eV": 0.75, "final-state_part_in_r²SCAN_eV": -0.49}], "in_r²SCAN": {"bader_charge_without_and_with_the_hole_e": [0.4, -0.76], "species'_gain_of_bader_electrons_with_the_hole": 0.09, "range_of_the_like_atoms'_initial-state_shifts_from_this_one_eV": [0.0, 0.08], "correction_for_the_hole's_images_already_included_eV": 2.31}}, {"line": "O 1s", "atom": "O6", "which_is": "surface O bonded to Si, and to Zr of the species", "atoms_like_it_with_itself": 1, "bond_lengths_ang": {"Si": [1.6], "species Zr": [2.0]}, "height_over_the_clean_face's_outermost_heavy_atom_ang": -0.4, "binding_energy_eV": {"r²SCAN": 536.47, "HSE06": 536.45, "PBEsol": 536.51}, "shifts": [{"from": "the substrate's own line", "eV": {"r²SCAN": -1.5, "HSE06": -1.5, "PBEsol": -1.43}, "initial-state_part_in_r²SCAN_eV": -0.7, "final-state_part_in_r²SCAN_eV": -0.8}], "in_r²SCAN": {"bader_charge_without_and_with_the_hole_e": [-1.49, -0.86], "correction_for_the_hole's_images_already_included_eV": 2.11}}], "agreement_of_the_functionals": {"shifts_whose_sign_they_agree_on": 7, "shifts_whose_sign_they_disagree_on": 0, "their_mean_span": "0.05 eV, or 5% of the shifts' mean size"}, "clean_face's_top_atoms'_binding_energies_in_r²SCAN_eV": ["O bonded to H and Si, 0.3 Å deep: 538.52", "O bonded to 2 Si, 1.3 Å deep: 538.13", "O bonded to 2 Si, 1.9 Å deep: 538.04", "O bonded to 2 Si, 2.9 Å deep: 537.98"], "structure": {"about": "In Å, with z along the outward normal. The atoms with lines are numbered, and the rest of the species and the slab's nearest atoms follow.", "cell_ang": [[12.857, 0.0, 0.0], [-2.052, 12.692, 0.0], [0.0, 0.0, 23.0]], "atoms": ["Zr1 0.00 0.00 0.00", "O2 1.80 -0.77 -0.20", "N3 0.10 1.81 0.97", "C4 -2.40 -0.64 0.50", "C5 1.42 2.35 1.27", "O6 -0.37 0.63 -1.86", "C -1.90 -1.65 -0.36", "C -1.70 -0.72 1.73", "C -0.77 -1.78 1.63", "C -0.90 -2.36 0.35", "H -2.23 -1.84 -1.37", "H -3.17 0.07 0.24", "H -1.85 -0.09 2.59", "H -0.08 -2.09 2.40", "H -0.32 -3.19 -0.05", "C -0.94 2.58 1.61", "H -0.85 2.55 2.71", "H -1.93 2.21 1.34", "H -0.89 3.63 1.31", "H 2.21 1.77 0.79", "H 1.51 3.38 0.90", "H 1.61 2.37 2.35", "H 2.23 -1.58 -0.52", "Si -0.41 -0.08 -3.30", "H 2.87 0.34 -0.95", "O 3.47 -2.67 -1.64", "H 4.37 -2.49 -1.32", "H -0.20 3.19 -1.09", "O 3.50 1.03 -1.25", "O 0.23 0.93 -4.39", "O 0.45 -1.47 -3.27", "O -1.90 -0.54 -3.72", "O -0.62 4.02 -1.37", "O -4.34 -0.67 -2.73", "O -0.69 -3.83 -2.74", "O -3.27 -3.97 -3.19", "Si 1.00 2.35 -4.30", "Si -3.37 0.12 -3.75", "O 2.14 2.36 -3.15", "H -2.84 3.74 -1.45", "Si 3.36 -3.26 -3.16", "Si -1.95 -4.84 -2.83", "O -2.29 -5.54 -1.40", "O -3.22 1.67 -3.32", "O -0.04 3.54 -3.94"]}, "run_times": ["the ground state of a slab in VASP, in PBEsol and then r²SCAN and then HSE06, with its answer to a field (133 atoms): 2,184 s on 16 vCPUs (AMD EPYC).", "a core hole of a slab in VASP, in PBEsol and then r²SCAN and then HSE06, 6 runs (133 atoms): 612 to 1,097 s each on 16 vCPUs (AMD EPYC, Intel Xeon)."]}